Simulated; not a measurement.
{"formula": "Si3N4", "space_group": "P6_3/m", "property": "a dopant's or impurity's charge states, levels and formation energy", "of": {"defect": "P on Si's site"}, "series": ["Guests on Si's site in Si3N4 (P6_3/m)", "P on Si's site in different crystals"], "results": {"r²SCAN": {"method": {"name": "r²SCAN supercell at one k-point, searched from several starting structures in PBEsol, corrected for its size, and set against HSE06's band edges, with the energies of the states that are stable or nearly so from a larger supercell of 168 atoms", "program": "VASP 6.6.1 for the supercells and the alignment of the band edges, and our DFT code for the host's permittivities, gap in HSE06 and competing phases, with our own scripts for the search, the relaxations and the size correction", "known_error": "As it's run here, 16 levels of single donors were 0.12 eV from measured ones on average, or 39% of their mean depth. It gave no value for 4 more, which may be the harder ones. The tests of the method as it's run here weren't blind: the calculation, and our rules for which values count, were refined after results on those cases had been seen, though nothing was fitted to them. With earlier builds and no larger supercell, a blind test missed our pass mark on 20 donors, whose depths were 0.15 eV from measured ones on average (75% of the mean depth). Formation energies were checked only for 8 interstitial 3d metals in Si, and were 0.43 eV (16%) from measured ones on average, and mostly too low.", "formation_energies": "They are VASP's, all raised by 0.07 eV, which is our DFT code's difference from it on single points at a charge of +1, each with its own elements. That is because VASP's PAW files here are lighter. At a charge of −3 the shifted energy still lies about 0.12 eV above our DFT code's."}, "values": {"host_band_gap_in_HSE06_eV": 5.77, "stable_charges": [1, -1, -3], "transition_levels": [{"charges": "+1/-1", "above_valence_band_eV": 4.05, "below_conduction_band_eV": 1.71}, {"charges": "-1/-3", "above_valence_band_eV": 5.03, "below_conduction_band_eV": 0.74}], "formation_energy_with_fermi_level_at_valence_band_top_eV": {"+1": -1.47, "0": 3.27, "-1": 6.63, "-2": 11.88, "-3": 16.7, "-4": 23.01, "-5": 28.37}, "formation_energy_with_fermi_level_in_mid_gap_eV": 1.41, "growth_for_these_energies": {"favours_the_defect": "most", "chemical_potentials_from_elements_at_0_K_eV": {"P": 0.0, "Si": -1.6}, "in_equilibrium_with": ["N₂ gas at 1000 K and 1 bar", "elemental P"]}, "capture_of_a_carrier": {"charge_before": -3, "captures": "hole", "zero_phonon_line_eV": 4.81, "relaxation_energy_eV": 1.23, "mean_phonon_energy_meV": 72, "huang_rhys_factor": 17.1, "classical_barrier_to_nonradiative_capture_eV": 2.61, "emission_peak_if_radiative_eV": 3.58, "emission_width_at_300_K_eV": 0.74}}, "bader_charges": {"method": "Bader's partition of r²SCAN's density in our DFT code, on VASP's structures and spins, in units of e. They are usually much smaller than formal charges.", "by_the_cell's_charge": {"+1": {"guest": 3.61, "atom_that_it_replaces": 3.22, "nearest_neighbours": [{"element": "N", "count": 4, "mean_charge": -2.33, "in_the_perfect_crystal": -2.41}]}, "−1": {"guest": 2.06, "atom_that_it_replaces": 3.22, "nearest_neighbours": [{"element": "N", "count": 3, "mean_charge": -2.3, "in_the_perfect_crystal": -2.41}]}, "−3": {"guest": 0.63, "atom_that_it_replaces": 3.22, "nearest_neighbours": [{"element": "N", "count": 2, "mean_charge": -2.28, "in_the_perfect_crystal": -2.41}]}}}, "second_code": {"method": "Our DFT code repeated the stable states in r²SCAN as single points on VASP's structures and spins, with its own PAW files and its own energies of the elements. It then searched each for a lower electronic state, with the spin free and the atoms held. The structures, the band edges, any change in a larger supercell and any hydrogen-like estimate are taken from the first calculation, so those aren't checked.", "levels_above_valence_band": {"(+1/−1)": {"VASP_eV": 4.05, "dft_eV": 4.03, "difference_as_percent_of_the_gap": -0.5}, "(−1/−3)": {"VASP_eV": 5.03, "dft_eV": 5.0, "difference_as_percent_of_the_gap": -0.6}}, "formation_energy_from_the_elements_in_mid_gap": {"VASP_eV": 2.94, "dft_eV": 3.01, "difference_as_percent": 2.5}, "search_by_charge": {"+1": "It found no state more than 0.05 eV lower.", "−1": "It found no state more than 0.05 eV lower.", "−3": "It found no state more than 0.05 eV lower."}}, "g0w0": {"method": "Our DFT code ran G₀W₀ from r²SCAN, without spin–orbit coupling, on the host's own cell, with a k-mesh of 5×2×2, and on the defect's closed shells, with the supercell's 84 sites and one k-point. A closed shell's quasiparticle gives the level with the atoms held, and our own code corrects that for the cell's size, taking its charge as a point. VASP's energy of the relaxation that follows is added where an electron leaves, and subtracted where one arrives. A level that takes several electrons at once is the mean of its steps. These levels weren't converged in the cell's size or checked against measurements, and a d or f level can depend strongly on the functional from which G₀W₀ starts.", "host's_gap_eV": 6.63, "levels": {"(+1/−1)": {"r²SCAN's_level_as_percent_of_HSE06's_gap": 70, "G₀W₀'s_level_above_its_valence_band_eV": 4.36, "as_percent_of_its_gap": 66, "steps": [{"from_charge": 1, "to_charge": 0, "G₀W₀'s_level_with_the_atoms_held_eV": 6.06, "r²SCAN's_relaxation_energy_eV": 0.78, "change_in_a_larger_supercell_eV": 0.01}, {"from_charge": -1, "to_charge": 0, "G₀W₀'s_level_with_the_atoms_held_eV": 1.43, "r²SCAN's_relaxation_energy_eV": 1.98, "change_in_a_larger_supercell_eV": 0.02}]}, "(−1/−3)": {"r²SCAN's_level_as_percent_of_HSE06's_gap": 87, "G₀W₀'s_level_above_its_valence_band_eV": 5.51, "as_percent_of_its_gap": 83, "steps": [{"from_charge": -1, "to_charge": -2, "G₀W₀'s_level_with_the_atoms_held_eV": 7.11, "r²SCAN's_relaxation_energy_eV": 1.17, "change_in_a_larger_supercell_eV": -0.01}, {"from_charge": -3, "to_charge": -2, "G₀W₀'s_level_with_the_atoms_held_eV": 3.85, "r²SCAN's_relaxation_energy_eV": 1.23, "change_in_a_larger_supercell_eV": 0.01}]}}}}, "HSE06": {"method": {"name": "HSE06 supercell at one k-point, with the atoms relaxed from where r²SCAN left them after a search in PBEsol, and corrected for its size, with r²SCAN's changes of energy in a larger supercell of 168 atoms", "program": "Our DFT code, after the semilocal runs in VASP 6.6.1, with our own scripts for the search, the relaxations and the size correction", "known_error": "As it's run here, 19 levels of single donors were 0.10 eV from measured ones on average, or 32% of their mean depth. It gave no value for 1 more, which may be the harder ones. The tests of the method as it's run here weren't blind: the calculation, and our rules for which values count, were refined after results on those cases had been seen, though nothing was fitted to them. With an earlier build of VASP, no larger supercell and the atoms held, a blind test missed our pass mark on 20 donors, whose depths were 0.13 eV from measured ones on average (59% of the mean depth)."}, "values": {"host_band_gap_eV": 5.77, "stable_charges": [1, -1, -3, -5], "transition_levels": [{"charges": "+1/-1", "above_valence_band_eV": 4.02, "below_conduction_band_eV": 1.75}, {"charges": "-1/-3", "above_valence_band_eV": 4.97, "below_conduction_band_eV": 0.8}, {"charges": "-3/-5", "above_valence_band_eV": 5.75, "below_conduction_band_eV": 0.01}]}}, "DD-RSH-CAM": {"method": {"name": "DD-RSH-CAM supercell at one k-point, with the atoms relaxed from where r²SCAN left them after a search in PBEsol, and corrected for its size, with r²SCAN's changes of energy in a larger supercell of 168 atoms", "program": "Our DFT code, after the semilocal runs in VASP 6.6.1, with our own scripts for the search, the relaxations and the size correction", "known_error": "As it's run here, 20 levels of single donors were 0.15 eV from measured ones on average, or 50% of their mean depth, and mostly too deep. The tests of the method as it's run here weren't blind: the calculation, and our rules for which values count, were refined after results on those cases had been seen, though nothing was fitted to them. With an earlier build of VASP, no larger supercell and the atoms held, a blind test missed our pass mark on 17 donors, whose depths were 0.19 eV from measured ones on average (79% of the mean depth)."}, "values": {"host_band_gap_eV": 6.87, "stable_charges": [1, -1, -3, -5], "transition_levels": [{"charges": "+1/-1", "above_valence_band_eV": 4.73, "below_conduction_band_eV": 2.14}, {"charges": "-1/-3", "above_valence_band_eV": 5.67, "below_conduction_band_eV": 1.2}, {"charges": "-3/-5", "above_valence_band_eV": 6.47, "below_conduction_band_eV": 0.4}]}}}, "agreement": "The functionals r²SCAN, HSE06 and DD-RSH-CAM agree that this defect can turn positive (a donor level) or negative (an acceptor level), but not on its charges: in r²SCAN it is stable at a charge of +1, −1 and −3; in HSE06 and DD-RSH-CAM at +1, −1, −3 and −5. A level counts here however deep it is, and needn't dope the crystal. Of the levels that can be compared, (−3/−5) differs most: HSE06 and DD-RSH-CAM put it 100% and 94% of the way up their gaps, and differ by 6% of the gap. These results aren't independent: the hybrids start from r²SCAN's structures and spins, or from each other's, and try no other charge, and r²SCAN takes HSE06's band edges.", "formation_energy_from_the_elements_in_mid_gap": {"about": "The guest comes from its element at 0 K, and any atom that it replaces returns to its own, so no compound limits their chemical potentials. The Fermi level is in the middle of HSE06's gap, and each method has its own lowest charge there. The elements have r²SCAN's structures and magnetic orders in each method, but for weak moments and moves worth under 0.05 eV, and any change that r²SCAN found in a larger supercell is added in each. Unless it's noted otherwise, the r²SCAN and rev-vdW-DF2 values are VASP's, shifted by our DFT code's difference from it on single points in r²SCAN. The HSE06 value comes from the same code and supercells as its levels, with no dispersion forces. The rev-vdW-DF2 value comes from single points in VASP on r²SCAN's structures and spins, at each charge within 0.5 eV of the lowest in r²SCAN. HSE06's and rev-vdW-DF2's formation energies haven't been checked against measurements.", "r²SCAN": {"program": "VASP, shifted towards our DFT code", "charge": 1, "energy_eV": 3.01}, "HSE06": {"program": "our DFT code", "charge": 1, "energy_eV": 2.95, "by_charge_with_fermi_level_at_valence_band_top_eV": {"+1": 0.07, "−1": 8.1, "−3": 18.04, "−5": 29.54}}, "rev-vdW-DF2": {"program": "VASP, shifted towards our DFT code", "charge": 1, "energy_eV": 3.02}, "agreement": {"on_the_sign": "they agree", "spread_eV": 0.07, "spread_as_percent_of_the_mean_size": 2}}, "explaining_quantities": {"about": "These are for the first supercell, and the charges that came out stable, except those whose energy is only an estimate. Each functional relaxes from the last one's structure, and stops once it's predicted to gain under 8 meV more (16 in r²SCAN, after its first step), so distances may be a few hundredths of an Å off its own minimum, or still the last one's. One k-point can split bonds that should be equal, by as much as 6% for a soft centre in a narrow gap, and so a splitting of that size doesn't show a real distortion. A guest's move off its site may be false too. Orbitals are Kohn–Sham ones at the supercell's one k-point, which misses the band edges, and count from that functional's own valence-band top with no correction for the cell's charge, so they aren't transition levels. The nearest atoms needn't all be bonded.", "host_band_edges_on_r²SCAN's_structure_with_the_mean_potentials_aligned": {"r²SCAN": {"valence_band_top_eV": 0.0, "conduction_band_bottom_eV": 4.98}, "HSE06": {"valence_band_top_eV": -0.69, "conduction_band_bottom_eV": 5.08}}, "host_static_permittivity_in_r²SCAN_principal_values": [7.8, 7.8, 7.8], "r²SCAN": {"moments_and_shares": "within VASP's atomic spheres", "nearest_atoms_of_the_replaced_atom_Å": {"N": [1.73, 1.73, 1.74, 1.74]}, "by_charge": {"+1": {"no_atom_moved_in_this_functional": true, "nearest_atoms_Å": {"N": [1.65, 1.66, 1.66, 1.66]}, "guest_off_its_site_Å": 0.02, "largest_move_of_a_host_atom_Å": 0.08, "the_cell's_moment_μB": 0, "highest_filled_orbital": {"eV": -0.32, "percent_on_the_guest": 0}, "lowest_empty_orbital": {"eV": 4.81, "percent_on_the_guest": 21}}, "-1": {"nearest_atoms_Å": {"N": [1.72, 1.76, 1.77, 2.64]}, "guest_off_its_site_Å": 1.38, "largest_move_of_a_host_atom_Å": 0.22, "the_cell's_moment_μB": 0, "highest_filled_orbital": {"eV": 0.97, "percent_on_the_guest": 34}, "lowest_empty_orbital": {"eV": 5.02, "percent_on_the_guest": 23}}, "-3": {"nearest_atoms_Å": {"N": [1.78, 1.78], "Si": [2.22, 2.77]}, "guest_off_its_site_Å": 1.8, "largest_move_of_a_host_atom_Å": 0.24, "the_cell's_moment_μB": 0, "highest_filled_orbital": {"eV": 2.41, "percent_on_the_guest": 48}, "lowest_empty_orbital": {"eV": 5.39, "percent_on_the_guest": 2}}}}, "HSE06": {"moments_and_shares": "Hirshfeld's and Voronoi's, in our DFT code", "nearest_atoms_of_the_replaced_atom_Å": {"N": [1.73, 1.73, 1.74, 1.74]}, "by_charge": {"+1": {"nearest_atoms_Å": {"N": [1.65, 1.66, 1.66, 1.66]}, "guest_off_its_site_Å": 0.01, "largest_move_of_a_host_atom_Å": 0.09, "the_cell's_moment_μB": 0, "highest_filled_orbital": {"eV": -0.34, "percent_on_the_guest": 0}, "lowest_empty_orbital": {"eV": 5.68, "percent_on_the_guest": 12}}, "-1": {"nearest_atoms_Å": {"N": [1.72, 1.76, 1.76, 2.62]}, "guest_off_its_site_Å": 1.4, "largest_move_of_a_host_atom_Å": 0.22, "the_cell's_moment_μB": 0, "highest_filled_orbital": {"eV": 0.99, "percent_on_the_guest": 36}, "lowest_empty_orbital": {"eV": 5.85, "percent_on_the_guest": 13}}, "-3": {"nearest_atoms_Å": {"N": [1.78, 1.78], "Si": [2.23, 2.76]}, "guest_off_its_site_Å": 1.81, "largest_move_of_a_host_atom_Å": 0.23, "the_cell's_moment_μB": 0, "highest_filled_orbital": {"eV": 2.54, "percent_on_the_guest": 44}, "lowest_empty_orbital": {"eV": 6.18, "percent_on_the_guest": 2}}, "-5": {"nearest_atoms_Å": {"N": [1.86], "Si": [2.23, 2.63, 2.67]}, "guest_off_its_site_Å": 2.41, "largest_move_of_a_host_atom_Å": 0.38, "the_cell's_moment_μB": 0, "highest_filled_orbital": {"eV": 2.83, "percent_on_the_guest": 58}, "lowest_empty_orbital": {"eV": 6.15, "percent_on_the_guest": 2}}}}, "DD-RSH-CAM": {"moments_and_shares": "Hirshfeld's and Voronoi's, in our DFT code", "nearest_atoms_of_the_replaced_atom_Å": {"N": [1.73, 1.74, 1.74, 1.74]}, "by_charge": {"+1": {"nearest_atoms_Å": {"N": [1.65, 1.66, 1.66, 1.66]}, "guest_off_its_site_Å": 0.01, "largest_move_of_a_host_atom_Å": 0.09, "the_cell's_moment_μB": 0, "highest_filled_orbital": {"eV": -0.35, "percent_on_the_guest": 0}, "lowest_empty_orbital": {"eV": 6.8, "percent_on_the_guest": 11}}, "-1": {"nearest_atoms_Å": {"N": [1.71, 1.76, 1.76, 2.62]}, "guest_off_its_site_Å": 1.4, "largest_move_of_a_host_atom_Å": 0.22, "the_cell's_moment_μB": 0, "highest_filled_orbital": {"eV": 1.12, "percent_on_the_guest": 39}, "lowest_empty_orbital": {"eV": 6.96, "percent_on_the_guest": 12}}, "-3": {"nearest_atoms_Å": {"N": [1.77, 1.78], "Si": [2.23, 2.76]}, "guest_off_its_site_Å": 1.8, "largest_move_of_a_host_atom_Å": 0.25, "the_cell's_moment_μB": 0, "highest_filled_orbital": {"eV": 2.77, "percent_on_the_guest": 45}, "lowest_empty_orbital": {"eV": 7.3, "percent_on_the_guest": 2}}, "-5": {"nearest_atoms_Å": {"N": [1.85], "Si": [2.23, 2.62, 2.66]}, "guest_off_its_site_Å": 2.41, "largest_move_of_a_host_atom_Å": 0.39, "the_cell's_moment_μB": 0, "highest_filled_orbital": {"eV": 3.11, "percent_on_the_guest": 59}, "lowest_empty_orbital": {"eV": 7.27, "percent_on_the_guest": 2}}}}}, "structure": {"host": {"relaxed_in": "r²SCAN", "relaxed_by": "our DFT code", "cell": {"a": 7.606, "c": 2.906}, "sites": [["Si", "6h", 0.1754, 0.406, 0.25], ["N", "2c", "1/3", "2/3", 0.25], ["N", "6h", 0.3303, 0.2991, 0.25]], "starting_structure": "a measured one from the Crystallography Open Database"}, "defect_in_r²SCAN": {"supercell_vectors_Å": [[3.803, -6.587, 5.812], [-7.606, 0.0, 5.812], [-3.803, -6.587, -5.812]], "the_16_nearest_atoms_from_the_guest_by_charge_Å": {"+1": [["N", 0.19, 1.64, 0.0], ["N", 1.51, -0.69, 0.0], ["N", -0.79, -0.48, 1.38], ["N", -0.79, -0.48, -1.38], ["Si", -0.01, 0.02, 2.91], ["Si", -0.01, 0.01, -2.91], ["Si", 1.81, 2.38, 0.0], ["Si", -1.2, 2.75, 0.0], ["Si", 2.4, -1.16, -1.47], ["Si", 2.4, -1.16, 1.47], ["Si", -2.23, -1.52, -1.43], ["Si", -2.23, -1.52, 1.44], ["N", -2.59, 1.73, 0.0], ["N", -2.19, -2.48, 0.0], ["N", 0.2, 1.73, 2.89], ["N", 0.19, 1.72, -2.89]], "-1": [["N", 1.58, 0.67, 0.0], ["N", -0.82, 0.67, 1.41], ["N", -0.82, 0.68, -1.41], ["N", -2.39, -1.11, 0.0], ["Si", -2.34, -0.17, 1.47], ["Si", -2.34, -0.18, -1.47], ["Si", 2.42, 0.23, -1.45], ["Si", 2.42, 0.23, 1.47], ["Si", -0.05, 1.36, -2.81], ["Si", -0.04, 1.35, 2.82], ["N", 0.15, 3.19, 0.01], ["N", 2.55, -1.5, -1.45], ["N", 2.56, -1.51, 1.47], ["N", 1.55, 0.68, -2.88], ["N", 1.56, 0.7, 2.89], ["Si", -2.08, -2.82, -0.01]], "-3": [["N", -1.13, 1.0, 0.94], ["N", 1.34, 1.01, -0.6], ["Si", 1.98, 0.45, 0.91], ["Si", -2.62, 0.15, 0.88], ["N", -1.34, 1.23, -2.16], ["Si", -0.33, 1.65, 2.32], ["N", -2.71, -0.8, -0.58], ["N", 2.49, -1.25, 0.91], ["N", 1.3, 1.08, 2.41], ["Si", 2.08, 0.53, -2.03], ["Si", 2.33, -2.15, -0.55], ["N", 2.27, -1.21, -2.02], ["Si", -2.58, 0.18, -2.05], ["N", 0.91, -3.17, -0.56], ["N", -1.52, -2.96, 0.87], ["Si", -2.37, -2.49, -0.58]]}}}, "notes": {"on all the methods": ["Charges from +1 to −5 were calculated, in a supercell of 84 atoms whose images lie 9.6 Å apart. There, at one mean-value k-point, away from Γ, VASP relaxed 117 defect structures with PBEsol, and then, with r²SCAN, the best at each charge that the defect held. A relaxation stops, often at its first step in the second functional, once it is predicted to gain under 4 meV more in the first or 8 meV in the second (16 after its first step), and that gain is counted. One that runs out of steps may have up to 50 meV left. The size correction (after Kumagai and Oba) uses a static permittivity of 7.7 to 7.8 by axis. Of the structures in PBEsol, 64 began from random distortions, at charges of +1, −1, −2, −3, −4 and −5. Where PBEsol left other forms near the best there, the lowest few were relaxed in r²SCAN too. Last, 14 in PBEsol began from the best structure of a nearby charge, which led to a lower state at a charge of −3. That stage, with its finds carried to nearby charges, lowered the first supercell's own state by 0.10 eV at −3.", "Only the nearest neighbours are listed, so longer bonds may be left out.", "Every value leaves out spin–orbit coupling, which in r²SCAN hardly changes the host's gap.", "The host was relaxed with its symmetry kept. On a coarser k-mesh that both codes took, VASP's gap with the supercell's PAW files differs from our DFT code's in HSE06 by −0.003 eV (−0.1%), and in DD-RSH-CAM by +0.005 eV (+0.1%).", "DD-RSH-CAM's share of exact exchange comes from the electronic permittivity in r²SCAN, and wasn't made self-consistent. Fitted to the screening in the random-phase approximation on r²SCAN's bands, its inverse range is 1.46 Å⁻¹.", "The search can still miss a lower structure. In 91 settled defects of a random sample, twelve further random starting structures at each charge that they held lowered the least energy at some Fermi level by over 0.1 eV in 11, in r²SCAN's first supercell. The median of those falls was 0.4 eV (17% of the gap), and the largest 1.9 eV. Counting unstable charges too, 27 of 424 states fell by over 0.1 eV. This record's values include no such further random structures.", "At a charge of −3, the search's last stage replaced its earlier state, for a gain of under 0.5 eV. That earlier state could still be the lower in a larger supercell or a hybrid.", "To scale any error here, 0.1 eV is 1.7% of this crystal's gap in HSE06. The tests and other runs of ours that the methods' notes cite mostly used earlier builds of the programs."], "on r²SCAN": ["Aligned by the mean electrostatic potential, HSE06's valence-band top lies 0.69 eV below r²SCAN's, and its conduction-band bottom 0.10 eV above r²SCAN's, whose gap is 4.98 eV with the supercell's settings. Unless it is said below, a deep level stays put while those edges move, so its depth changes by that edge's shift.", "With r²SCAN, VASP also relaxed the states that are stable or nearly so in a larger supercell, of 168 atoms whose images lie 13.2 Å apart, and corrected them likewise. That changed their energies by 0.00 eV at +1, +0.01 eV at 0, +0.03 eV at −1, +0.02 eV at −2, +0.04 eV at −3 and +0.16 eV at −5. The results include those changes, while the structures and the relaxation that follows a capture are the first cell's. Any other charge takes the change of the nearest one that was repeated. Counting from the valence-band top, the first cell alone gave (+1/−1) at 4.04 eV; (−1/−3) at 5.03 eV.", "The level (+1/−1) takes more than one electron at once (negative U), and there the charge 0 lies 0.69 eV higher. The level (−1/−3) takes more than one electron at once (negative U), and there the charge −2 lies 0.22 eV higher.", "At a charge of +1, it has 4 N at 1.66 Å, where Si had 4 N at 1.73 Å. At a charge of −1, it has 3 N at 1.72 to 1.77 Å, where Si had 4 N at 1.73 Å (of which 1 N is now 3.20 Å away), and lies 1.4 Å off the site. At a charge of −3, it has 2 N at 1.78 Å, where Si had 4 N at 1.73 Å (of which 2 N are now 2.82 to 3.56 Å away), and lies 1.8 Å off the site.", "At a charge of −5 it or the atoms near it can rearrange, but the best such structure that was found misses being stable by 0.14 eV where it comes nearest: it has 1 N at 1.86 Å and 1 Si at 2.24 Å, where Si had 4 N at 1.73 Å (of which 3 N are now 3.08 to 4.20 Å away), and lies 2.4 Å off the site.", "At a charge of −3 the defect can capture a hole from the valence-band top, which frees 4.81 eV. The atoms then move, by 2.2 amu^½ Å in mass-weighted distance, and give 1.23 eV to phonons, so the emission peaks at 3.58 eV. Of that relaxation, 0.21 eV is the correction for the cell's size, mostly for the ions' polarisation beyond it. The motion and its forces are only those within the cell. By the forces that set off that motion, the phonons' mean energy is 72 meV, and so the Huang–Rhys factor is 17. That makes the band 0.70 eV wide at half its height in the cold, and 0.74 eV at 300 K. The two states' parabolas cross 2.6 eV up, which is the classical barrier to capture without light. Any error in HSE06's gap passes into these energies. This capture is at the level (−2/−3), 4.81 eV above the valence-band top and 0.96 eV below the conduction-band bottom. That isn't among the levels above, since the state at a charge of −2 misses being stable by 0.22 eV where it comes nearest. In that state, with one unpaired electron and 59% of the atoms' spin on one P, it has 2 N at 1.73 to 1.76 Å, where Si had 4 N at 1.73 Å (of which 2 N are now 2.38 to 3.43 Å away), and lies 1.6 Å off the site. Stiff modes rule the phonons' mean energy, so the Huang–Rhys factor is a lower bound. The hole is taken from its band's edge, though by this method it first traps itself in this crystal, by 0.16 eV, which would lower the zero-phonon line by as much. In our tests of an earlier version of this method in GaN, emission peaks were 0.15 to 0.9 eV too low, or 4 to 26% of its gap.", "N₂ is taken as no richer than at 1000 K and 1 bar, and all else is at 0 K. With the Fermi level less than 1.47 eV above the valence-band top, or less than 0.20 eV below the conduction-band bottom, its energy is below zero, so it would form until it had pushed the Fermi level back.", "The size correction reaches 5.8 eV in the first supercell, so the energy at a charge of −3, −4 and −5 is less sure. HSE06 often makes so wide a gap too narrow, by a few tenths of an eV or, in the widest, by over 2 eV, so levels may lie further from one edge or both than is given, and one just inside the true gap may be missed. The edges' error also passes into the formation energies of charged states, and of those with a shallow or localised carrier.", "The chemical potentials rest on energies at 0 K in r²SCAN, by our DFT code, of the elements, the host and any competing phases, each relaxed within its symmetry and searched for lower magnetic states in small cells. Those phases were picked from lists of known and predicted crystals by earlier calculations and learned potentials' estimates, so one may have been missed. Unmeasured cells that seem to be only the host with a little of the guest weren't counted."], "on HSE06": ["Our DFT code then relaxed the perfect cell and seven of the defect's structures in HSE06, on the same lattice. The perfect cell's atoms hardly moved. The valence-band top and the gap of 5.77 eV are HSE06's by our DFT code for the crystal's own cell, whose atoms were relaxed likewise, but on a k-mesh and with its symmetry kept. That hardly changed the gap.", "At each structure's end our DFT code searched for a lower electronic state, with the net spin free. The atoms were held in that search, so it can miss a state that is lower only once they have moved. For the states that count it found none more than 0.03 eV lower.", "With r²SCAN, VASP also relaxed the states that are stable or nearly so in a larger supercell, of 168 atoms whose images lie 13.2 Å apart, and corrected them likewise. That changed their energies by 0.00 eV at +1, +0.01 eV at 0, +0.03 eV at −1, +0.02 eV at −2, +0.04 eV at −3 and +0.16 eV at −5. HSE06 wasn't run in that cell, and its energies at those charges are given the same changes. Any other charge takes the change of the nearest one that was repeated.", "As the Fermi level rises through the gap, the defect's charge goes from +1 to −1, then −3, then −5. (+1/−1) lies 4.02 eV above the valence-band top and 1.75 eV below the conduction-band bottom. It takes more than one electron at once (negative U), and there the charge 0 lies 0.76 eV higher. (−1/−3) lies 4.97 eV above the valence-band top and 0.80 eV below the conduction-band bottom. It takes more than one electron at once (negative U), and there the charge −2 lies 0.30 eV higher. (−3/−5) lies 5.75 eV above the valence-band top and 0.01 eV below the conduction-band bottom. It takes more than one electron at once (negative U), and there the charge −4 lies 0.54 eV higher.", "Counting from the valence-band top, the study from r²SCAN's energies, in the same gap, has (+1/−1) at 4.05 eV; (−1/−3) at 5.03 eV.", "At a charge of +1, it has 4 N at 1.66 Å, where Si had 4 N at 1.73 Å. At a charge of −1, it has 3 N at 1.72 to 1.76 Å, where Si had 4 N at 1.73 Å (of which 1 N is now 3.22 Å away), and lies 1.4 Å off the site. At a charge of −3, it has 2 N at 1.78 Å, where Si had 4 N at 1.73 Å (of which 2 N are now 2.82 to 3.58 Å away), and lies 1.8 Å off the site. At a charge of −5, it has 1 N at 1.86 Å and 1 Si at 2.23 Å, where Si had 4 N at 1.73 Å (of which 3 N are now 3.08 to 4.21 Å away), and lies 2.4 Å off the site.", "The defect's own relaxation in HSE06 gained 0.00 eV at +1, 0.00 eV at 0, 0.01 eV at −1, 0.01 eV at −2, 0.01 eV at −3, 0.01 eV at −4 and 0.01 eV at −5.", "The following capture's numbers are only for information, and aren't settled, since one of its two states isn't counted as stable. At a charge of −3 the defect can capture a hole from the valence-band top, which frees 4.67 eV. The atoms then move, by 2.2 amu^½ Å in mass-weighted distance, and give 1.30 eV to phonons, so the emission peaks at 3.37 eV. Of that relaxation, 0.20 eV is the correction for the cell's size, mostly for the ions' polarisation beyond it. The motion and its forces are only those within the cell. By the forces that set off that motion, the phonons' mean energy is 74 meV, and so the Huang–Rhys factor is 18. That makes the band 0.73 eV wide at half its height in the cold, and 0.77 eV at 300 K. The two states' parabolas cross 2.2 eV up, which is the classical barrier to capture without light. Any error in HSE06's gap passes into these energies. This capture is at the level (−2/−3), 4.67 eV above the valence-band top and 1.10 eV below the conduction-band bottom. That isn't among the levels above, since the state at a charge of −2 misses being stable by 0.30 eV where it comes nearest. In that state, with one unpaired electron and 49% of the atoms' spin on one P, it has 2 N at 1.74 Å, where Si had 4 N at 1.73 Å (of which 2 N are now 2.40 to 3.46 Å away), and lies 1.7 Å off the site.", "That near the conduction-band bottom, and at so high a charge, (−3/−5) may not lie in the gap at all, given the error of the correction for the cell's size. At a charge of −5 the correction for the cell's size is 5.8 eV. It takes the charge as a point, and hasn't been tested here at so high a charge, so what rests on that state is less sure than usual.", "In the study in r²SCAN, the last electron at a charge of −5 is bound hardly more deeply, if at all, than one that traps itself in the perfect crystal, which gains perhaps 0.28 eV with its self-interaction avoided. So it may belong or pass to the host, and that charge may not be stable. HSE06 often makes so wide a gap too narrow, by a few tenths of an eV or, in the widest, by over 2 eV, so levels may lie further from one edge or both than is given, and one just inside the true gap may be missed.", "At a charge of −5 it has moved so far that it is really an interstitial beside a vacancy."], "on DD-RSH-CAM": ["Our DFT code then relaxed the perfect cell and seven of the defect's structures in DD-RSH-CAM, on the same lattice. The perfect cell's atoms moved by up to 0.01 Å, which gained 0.00 eV, and the defect's structures were given the same moves beforehand. The valence-band top and the gap of 6.87 eV are DD-RSH-CAM's by our DFT code for the crystal's own cell, whose atoms were relaxed likewise, but on a k-mesh and with its symmetry kept. That hardly changed the gap. DD-RSH-CAM's share of exact exchange falls from 100% at short range to 25% at long range, which is the inverse of the crystal's electronic permittivity, and is half way between at 0.3 Å.", "At each structure's end our DFT code searched for a lower electronic state, with the net spin free. The atoms were held in that search, so it can miss a state that is lower only once they have moved. For the states that count it found none more than 0.03 eV lower.", "With r²SCAN, VASP also relaxed the states that are stable or nearly so in a larger supercell, of 168 atoms whose images lie 13.2 Å apart, and corrected them likewise. That changed their energies by 0.00 eV at +1, +0.01 eV at 0, +0.03 eV at −1, +0.02 eV at −2, +0.04 eV at −3 and +0.16 eV at −5. DD-RSH-CAM wasn't run in that cell, and its energies at those charges are given the same changes. Any other charge takes the change of the nearest one that was repeated.", "As the Fermi level rises through the gap, the defect's charge goes from +1 to −1, then −3, then −5. (+1/−1) lies 4.73 eV above the valence-band top and 2.14 eV below the conduction-band bottom. It takes more than one electron at once (negative U), and there the charge 0 lies 0.78 eV higher. (−1/−3) lies 5.67 eV above the valence-band top and 1.20 eV below the conduction-band bottom. It takes more than one electron at once (negative U), and there the charge −2 lies 0.29 eV higher. (−3/−5) lies 6.47 eV above the valence-band top and 0.40 eV below the conduction-band bottom. It takes more than one electron at once (negative U), and there the charge −4 lies 0.54 eV higher.", "Counting from the valence-band top, the study from r²SCAN's energies, in HSE06's gap of 5.8 eV, has (+1/−1) at 4.05 eV; (−1/−3) at 5.03 eV. That puts (+1/−1) 1.71 eV and (−1/−3) 0.74 eV below HSE06's conduction-band bottom.", "At a charge of +1, it has 4 N at 1.65 Å, where Si had 4 N at 1.73 Å. At a charge of −1, it has 3 N at 1.71 to 1.76 Å, where Si had 4 N at 1.73 Å (of which 1 N is now 3.24 Å away), and lies 1.4 Å off the site. At a charge of −3, it has 2 N at 1.77 Å, where Si had 4 N at 1.73 Å (of which 2 N are now 2.83 to 3.59 Å away), and lies 1.8 Å off the site. At a charge of −5, it has 1 N at 1.85 Å and 1 Si at 2.23 Å, where Si had 4 N at 1.73 Å (of which 3 N are now 3.09 to 4.24 Å away), and lies 2.4 Å off the site.", "The defect's own relaxation in DD-RSH-CAM gained 0.01 eV at +1, 0.00 eV at 0, 0.01 eV at −1, 0.03 eV at −2, 0.02 eV at −3, 0.04 eV at −4 and 0.04 eV at −5.", "The following capture's numbers are only for information, and aren't settled, since one of its two states isn't counted as stable. At a charge of −3 the defect can capture a hole from the valence-band top, which frees 5.38 eV. The atoms then move, by 2.1 amu^½ Å in mass-weighted distance, and give 1.32 eV to phonons, so the emission peaks at 4.07 eV. Of that relaxation, 0.20 eV is the correction for the cell's size, mostly for the ions' polarisation beyond it. The motion and its forces are only those within the cell. By the forces that set off that motion, the phonons' mean energy is 76 meV, and so the Huang–Rhys factor is 17. That makes the band 0.75 eV wide at half its height in the cold, and 0.79 eV at 300 K. The two states' parabolas cross 3.1 eV up, which is the classical barrier to capture without light. Any error in DD-RSH-CAM's gap passes into these energies. This capture is at the level (−2/−3), 5.38 eV above the valence-band top and 1.49 eV below the conduction-band bottom. That isn't among the levels above, since the state at a charge of −2 misses being stable by 0.29 eV where it comes nearest. In that state, with one unpaired electron and 51% of the atoms' spin on one P, it has 2 N at 1.73 Å, where Si had 4 N at 1.73 Å (of which 2 N are now 2.45 to 3.50 Å away), and lies 1.7 Å off the site.", "At a charge of −5 the correction for the cell's size is 5.9 eV. It takes the charge as a point, and hasn't been tested here at so high a charge, so what rests on that state is less sure than usual.", "In the study in r²SCAN, the last electron at a charge of −5 is bound hardly more deeply, if at all, than one that traps itself in the perfect crystal, which gains perhaps 0.28 eV with its self-interaction avoided. So it may belong or pass to the host, and that charge may not be stable.", "At a charge of −5 it has moved so far that it is really an interstitial beside a vacancy."]}, "run_times": ["HSE06 single point, with a search for lower states, in our DFT code, 2 runs (84 atoms): 217 to 220 s each on 8 vCPUs (AMD EPYC).", "HSE06 relaxation, with a search for lower states, in our DFT code, 4 runs (84 atoms): 79 to 308 s each on 8 vCPUs (AMD EPYC).", "HSE06 band edges of the host in our DFT code (14 atoms): 9 s on 16 vCPUs (AMD EPYC).", "HSE06 relaxation of the host's own cell in our DFT code (14 atoms): 15 s on 8 vCPUs (AMD EPYC).", "HSE06 band edges of the host in our DFT code (14 atoms): 36 s on 8 vCPUs (Intel Xeon).", "HSE06 relaxation, with a search for lower states, in our DFT code, 4 runs (84 atoms): 12 to 24 s each on one H200.", "DD-RSH-CAM single point, with a search for lower states, in our DFT code, 2 runs (84 atoms): 264 to 628 s each on 8 vCPUs (AMD EPYC, Intel Xeon).", "DD-RSH-CAM relaxation, with a search for lower states, in our DFT code, 4 runs (84 atoms): 142 to 764 s each on 8 vCPUs (AMD EPYC).", "DD-RSH-CAM band edges of the host in our DFT code (14 atoms): 12 s on 16 vCPUs (AMD EPYC).", "DD-RSH-CAM relaxation of the host's own cell in our DFT code (14 atoms): 55 s on 8 vCPUs (Intel Xeon).", "DD-RSH-CAM band edges of the host in our DFT code (14 atoms): 49 s on 8 vCPUs (Intel Xeon).", "DD-RSH-CAM relaxation, with a search for lower states, in our DFT code, 4 runs (84 atoms): 18 to 37 s each on one H200.", "HSE06 single point of a reference in our DFT code, 2 runs (2 to 4 atoms): 13 to 54 s each on 8 vCPUs (AMD EPYC, Intel Xeon).", "r²SCAN single point, with a search for lower states, in our DFT code, 4 runs (84 atoms): 31 to 71 s each on 8 vCPUs (AMD EPYC, Intel Xeon).", "r²SCAN single point of a reference in our DFT code, 2 runs (2 to 4 atoms): 3 to 4 s each on 8 vCPUs (AMD EPYC).", "G₀W₀ of the host in our DFT code (14 atoms): 8 s on 16 vCPUs (AMD EPYC).", "G₀W₀ of a doped supercell in our DFT code, 3 runs (84 atoms): 40 to 48 s each on 16 vCPUs (AMD EPYC)."]}